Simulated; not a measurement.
{"formula": "Y2Ni4AuAs3", "space_group": "P-4m2", "property": "optical response and colour of a metal", "method": {"name": "r²SCAN", "program": "dft", "known_error": "In our tests on 21 metals, its reflectance near 633 nm missed the measured one by 4 percentage points in the median, but by 19 to 28 in copper, TiN and AuAl₂, and in an earlier test by 38 in VN."}, "notes": ["The spectrum is that of independent particles, without local fields or spin–orbit coupling. The free electrons' damping isn't calculated, but taken as 0.1 eV. The transitions between bands are smeared by 0.1 eV, and their lifetimes, which would smooth peaks and dips, are left out.", "A reflectance is a flat surface's at normal incidence, and the colour is that of its mirror reflection in daylight. They and ε are means over polarisations. The film is free-standing and has that mean ε, and the sunlight is AM1.5G. The sphere is far smaller than the wavelength, and a value for a range is a mean over photon energy.", "The lowest plasmon is taken as the first energy at which ε₁ rises through zero with an ε₂ under 2, or under 5 if that zero is sharp. The strongest peak of energy loss can lie far higher. Over 8 eV ε₁ often grazes zero, so the plasmon can be many eV wide, and another zero could have counted. Its energy hasn't been tested against measurement."], "values": {"unscreened_plasma_energy_of_free_electrons_eV": 3.85, "least_unscreened_plasma_energy_over_polarisations_eV": 2.85, "polarisation_of_plasmon_and_onset": "across c", "lowest_plasmon_eV": 15.9, "interband_onset_eV": null, "reflectance_percent": {"450 nm": 46, "550 nm": 48, "633 nm": 47, "650 nm": 48}, "permittivity_at_633_nm": {"ε1": 1.2, "ε2": 14}, "interband_ε2": {"0.5 eV": 64, "0.75 eV": 38, "1 eV": 27, "1.25 eV": 24, "1.5 eV": 18, "2 eV": 13, "3 eV": 11, "5 eV": 8.2}, "colour_CIELAB": {"L*": 74, "a*": -2, "b*": 1, "C*": 2}, "sunlight_absorbed_by_an_opaque_piece_percent": 45, "daylight_through_a_10_nm_film_percent": 30, "width_of_hyperbolic_range_eV": 0.0, "absorption_of_a_small_sphere_in_water_um2_per_um3": {"400 to 700 nm": 19, "700 to 1350 nm": 6.9}, "mean_interband_ε2_from_800_to_2500_nm": 31}, "structure": {"cell": {"a": 4.069, "c": 9.76}, "sites": [["Y", "2g", 0, 0.5, 0.242], ["Ni", "1a", 0, 0, 0], ["Ni", "1b", 0.5, 0.5, 0], ["Ni", "2g", 0, 0.5, 0.641], ["Au", "1c", 0.5, 0.5, 0.5], ["As", "1d", 0, 0, 0.5], ["As", "2g", 0, 0.5, 0.8721]], "relaxed_in": "r²SCAN", "starting_structure": "a calculated one from the Alexandria database"}, "ground_state": {"method": "r²SCAN", "program": "dft", "energy_above_hull_meV_per_atom": 87, "magnetic_order": "none"}, "notes_on_the_results": {"notes": ["The free electrons' plasma energy is 3.85 eV (4.3 across c and 2.8 along c). The plasmon is given for light polarised across c, where the crystal conducts best. That polarisation's ε₁ first rises through zero at 1.58 eV, but with an ε₂ of 17 that is too damped to count as a plasmon. The lowest zero that is sharp, or has little loss, is the plasmon at 15.90 eV.", "Up to 8 eV, the mean ε₂ of the transitions between bands has local peaks of 10 at 4.5 eV and 9.4 at 6.6 eV. For light polarised across c, the ε₂ of the transitions between bands is already over 1 at 0.3 eV, the lowest energy that is looked at, so no onset is given. A clear window, in which it stays under 1 just above the plasmon, is looked for only where the plasmon lies under 5 eV.", "At 633 nm, by axis, ε is 2.7 + 16i across c and −1.8 + 9.4i along c.", "Between 0.5 and 5 eV, a small sphere of it in water absorbs with its most prominent peak at 3.44 eV, where its cross-section for each volume is 36 μm² per μm³ and ε is 0.58 + 7.7i for the polarisation that absorbs most. By 5 eV that cross-section has risen further, to 53. The sphere's plasmon needs ε₁ near −3.5 and a small ε₂.", "From 2.87 eV to 3.34 eV, ε₁ is negative for one polarisation and positive for another, and that is the widest of several such stretches. But to count as hyperbolic it has to be larger in size than ε₂ in both, and no such range is 0.05 eV wide. Within that stretch it comes nearest at 3.13 eV, where ε is −0.99 + 10i across c and 0.82 + 8.2i along c."]}, "run_times": {"this_property": ["r²SCAN single point with independent-particle optics (10 atoms, 384 k-points, 192-point k-mesh for the optics, 161 bands, k·p interpolation between the k-points): 93 s on 4 vCPUs (Intel Xeon)."]}}